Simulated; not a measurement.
{"formula": "Ni3Ga2Al", "space_group": "P4/mmm", "property": "electric field gradients and quadrupole couplings", "method": {"name": "r²SCAN", "program": "our DFT code", "known_error": "In our tests on 74 crystals, 83 quadrupole couplings of various elements lay typically 10% from the measured ones, and within 25% four times in five, though small ones can be far off."}, "notes": ["The gradients are for atoms at rest. Vzz is the tensor's principal value of largest size. A coupling is the size of eQVzz/h, for the isotope's tabulated quadrupole moment Q (Stone, IAEA, INDC(NDS)-0833, 2021). A site's number counts its element's sites in the structure's order."], "caution": "Some of these results are doubtful; see the notes after them.", "values": {"sites": {"Ni1": {"Vzz_1e21_V_per_m2": -0.26, "asymmetry": 0.0, "isotope": "61Ni", "quadrupole_coupling_size_MHz": 1.01, "highest_NQR_line_MHz": 0.504}, "Ni2": {"Vzz_1e21_V_per_m2": -0.24, "asymmetry": 0.0, "isotope": "61Ni", "quadrupole_coupling_size_MHz": 0.921, "highest_NQR_line_MHz": 0.461}, "Ga": {"Vzz_1e21_V_per_m2": -0.63, "asymmetry": 0.0, "isotope": "69Ga", "quadrupole_coupling_size_MHz": 2.6, "highest_NQR_line_MHz": 1.3}, "Al": {"Vzz_1e21_V_per_m2": 0.44, "asymmetry": 0.0, "Vzz_axis": "along c", "isotope": "27Al", "quadrupole_coupling_size_MHz": 1.54, "highest_NQR_line_MHz": 0.463}}}, "structure": {"cell": {"a": 2.882, "c": 8.564}, "sites": [["Ni", "1a", 0, 0, 0], ["Ni", "2g", 0, 0, 0.3341], ["Ga", "2h", 0.5, 0.5, 0.1679], ["Al", "1d", 0.5, 0.5, 0.5]], "relaxed_in": "r²SCAN", "starting_structure": "a calculated one from the Alexandria database"}, "ground_state": {"method": "r²SCAN", "program": "our DFT code", "energy_above_hull_meV_per_atom": 24, "magnetic_order": "none"}, "notes_on_the_results": {"notes": ["By Löwdin's projections, Al's p orbital along the axis of Vzz holds 0.80 electrons, and the two across it 0.82 each on average. These counts move charge from anions to cations, so they compare only between sites with like neighbours, and to about 0.03 electron. In our tests an imbalance of under 0.2 electron followed the gradient poorly.", "The gradient at Ni1 and Ni2 is less sure than the known error says. In our repeats of gradients over 0.3 × 10²¹ V/m² that passed our other checks, our DFT code's and VASP's sizes differed by over a quarter at 17 of 48 sites of Ni and 12 of 44 of Ir, against 4% of all others.", "At Ni1, Ni2 and Ga, a coarser mesh of k-points may change the gradient by up to a quarter, or by 0.04 × 10²¹ V/m² where it is small."]}, "run_times": {"this_property": ["Our DFT code, r²SCAN single point with electric field gradients (6 atoms, 5,488 k-points): 12 s on 16 vCPUs (AMD EPYC).", "Our DFT code, r²SCAN single point with electric field gradients (6 atoms, 2,560 k-points): 20 s on 4 vCPUs (AMD EPYC).", "Our DFT code, r²SCAN single point (6 atoms, 1,152 k-points): 16 s on 4 vCPUs (AMD EPYC).", "Together these used 5.6 vCPU-minutes."]}}